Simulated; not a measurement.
{"formula": "Rh2PdIn3", "space_group": "P-3m1", "property": "orbital make-up of the electronic states", "method": {"name": "r²SCAN, with Löwdin's projections of the states", "program": "our DFT code", "known_error": "In our tests on 61 crystals, our DFT code and VASP agreed within 0.05 eV on a centre and 1 point on a share nine times in ten, but another choice of orbitals often changes a share by 10 to 60% of itself, and typically moves a centre by 0.1 eV, or by 0.3 for an early metal's d and 0.7 for a metal's p."}, "notes": ["Our DFT code projects the states on free atoms' orbitals, made orthogonal by Löwdin's method, and our own script averages over energy, so counts and shares are approximate.", "A shell's centre is the mean energy of the middle 80% of its filled states, over all its element's atoms, and its marks are the means around their 10% and 90% points. Its count includes its share of the bonds, so a formally empty shell has one too.", "Energies are from the Fermi level, and states are counted down to −12 eV, or −17 for In 5s and In 5p. A shell may have gaps between its marks, so its centre is a mean and needn't be a level. Weight in a distant band can pull a mark far out, and the centre too.", "Densities of states are of both spins, and are converged to about 5%, except beside narrow peaks and in dips. Those at the Fermi level are averaged over about 0.1 eV, so beside a steep edge they take in its tail.", "The rest of the states lies in shells that aren't named, such as most elements' outer s, or in no orbital, as between the atoms. Most metals' empty p shells aren't projected on, so their neighbours' counts and shares take in part of that weight.", "These states are calculated without spin–orbit coupling, which would split In 5p."], "caution": "The crystal's structure or ground state is in some doubt; see the notes after the results.", "structure": {"cell": {"a": 4.557, "c": 11.195}, "sites": [["Rh", "1a", 0, 0, 0], ["Rh", "1b", 0, 0, 0.5], ["Rh", "2d", "1/3", "2/3", 0.165], ["Pd", "2d", "1/3", "2/3", 0.6697], ["In", "2c", 0, 0, 0.2484], ["In", "2d", "1/3", "2/3", 0.417], ["In", "2d", "1/3", "2/3", 0.9186]], "relaxed_in": "r²SCAN", "starting_structure": "a calculated one from the Alexandria database"}, "values": {"filled_shells": {"Rh 4d": {"electrons_per_atom": 8.5, "centre_eV": -2.4, "lower_mark_eV": -4.4, "upper_mark_eV": -1.1}, "Pd 4d": {"electrons_per_atom": 9.4, "centre_eV": -3.51, "lower_mark_eV": -5.1, "upper_mark_eV": -1.9}, "In 5s": {"electrons_per_atom": 0.9, "centre_eV": -6.97, "lower_mark_eV": -9.2, "upper_mark_eV": -4.0}, "In 5p": {"electrons_per_atom": 2.0, "centre_eV": -4.14, "lower_mark_eV": -7.8, "upper_mark_eV": -1.1}}, "states_at_the_fermi_level_per_eV_per_atom": 0.46, "mean_states_per_eV_per_atom_in_ranges_from_the_fermi_level": {"−1.5 to 0 eV": 0.45, "−0.3 to 0 eV": 0.56, "0 to 0.3 eV": 0.48, "0 to 1.5 eV": 0.37}, "shares_at_the_fermi_level_percent": {"Rh 4d": 51, "In 5p": 28, "Pd 4d": 10, "In 5s": 3, "the rest": 7}, "states_at_the_fermi_level_per_eV_per_atom_of_its_element": {"Rh 4d": 0.7, "Pd 4d": 0.28, "In 5s": 0.032, "In 5p": 0.26}}, "ground_state": {"method": "r²SCAN", "program": "our DFT code", "energy_above_hull_meV_per_atom": 24, "magnetic_order": "none"}, "notes_on_the_results": {"notes": ["Within 1.5 eV of the Fermi level the density of states, per eV and atom and averaged over about 0.1 eV, is highest (1.34) at the lower end of that range. Within 1.5 eV of the Fermi level it is lowest (0.21) at −0.65 eV.", "The remaining notes are on the crystal's structure and ground state.", "Another structure of this formula, one from Alexandria in space group P4/mmm, lies 14 meV per atom below the crystal."]}, "run_times": {"this_property": ["Our DFT code, r²SCAN single point with density of states (12 atoms, 324 k-points, 1,734-point k-mesh for the density of states): 22 s on 16 vCPUs (AMD EPYC)."]}}